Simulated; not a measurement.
{"material": "amorphous Ga₀.₆Ta₀.₄O₁.₆₃N₀.₁₈ on 4H-SiC", "family": "amorphous insulators on GaN and silicon carbide", "design": {"channel": "4H-SiC", "host": "Ga", "guest": "Ta", "share": 0.4, "nitrogen": 0.1}, "what": "one cell of amorphous Ga₀.₆Ta₀.₄O₁.₆₃N₀.₁₈", "formula": "Ga24Ta16N8O64", "method": "Quenched from the melt with the learned potential PET-MAD, which also gave the vibrations, and relaxed with its cell in r²SCAN (our DFT code). The gap with vibrations is from one snapshot, so its difference from the gap at rest is noisy. A gap is at Γ. It passes over one filled level for every 20 anions, and up to as many empty ones that are spread over fewer than ten atoms. The optical permittivity is from r²SCAN in VASP.", "check_against_measurements": {"summary": "Barriers for holes were compared with 18 photoemission values from three groups, mostly of simple oxides on GaN. A change of insulator within one group's values was 0.63 eV off, against 1.03 eV for predicting no change, but among the metal oxides alone it was hardly better than predicting no change. Barriers for electrons failed the same check (1.6 eV off, no better than no change), and oxynitrides, the interface's own dipole and the other properties are unchecked.", "properties": {"barrier for holes": {"bar": "missed, with an error in a change of 0.63 eV, where 0.5 was allowed and predicting no change gives 1.03", "least_change_taken_as_resolved": "0.65 eV"}}, "failed": {"barrier for electrons": "an error in a change of 1.63 eV, against a bar of 0.50 and 1.60 for predicting no change"}}, "known_limit": "Against 12 measured cases on GaN and SiC, ten of this method's conduction edges were within about 0.8 eV, as often high as low. MgO's was about 3 eV too low, and that of an oxide of Al and Ti 1.5 eV too high. So a change in the barrier for electrons between insulators was no better than predicting none.", "caveats": ["By our own rule, a cell is partly crystallised if its cations' strongest Bragg peak is over half a perfect crystal's. Glassy ones have 0.15 to 0.4 of it, and some lie between.", "The hybrid's gaps of these glasses can miss those of real films by about 2 eV either way. Silica's is 9.9 eV against a measured 8.9 (Afanas'ev and Stesmans, 2000), and MgO's barriers on GaN are 2.3 eV for holes and 0.1 for electrons, against a measured 1.2 and 2.8 (Supardan and colleagues, 2019)."], "quench_ps": 15.3, "partly_crystallised": false, "density_g_cm3": 6.002, "optical_permittivity_zz": 3.858, "gap_ev": {"r2scan": 3.526, "hse06": 4.53, "dielectric_dependent_pbe0": 5.362, "dielectric_dependent_pbe0_with_vibrations": 5.2}, "cations": {"Ga": {"anions_around": 4.125, "median_bond_angstrom": 1.863}, "Ta": {"anions_around": 5.625, "median_bond_angstrom": 1.964}}, "largest_force_left_ev_angstrom": 0.028, "structure_from_learned_potential": {"lattice_angstrom": [[11.655, 0.0, 0.0], [0.0, 11.655, 0.0], [0.0, 0.0, 11.655]], "sites_fractional": [["O", 0.3154, 0.2965, 0.4388], ["O", 0.244, 0.6499, 0.2303], ["O", 0.757, 0.9864, 0.4254], ["O", 0.5577, 0.3657, 0.4241], ["Ga", 0.9995, 0.9198, 0.3831], ["Ga", 0.9704, 0.0724, 0.1337], ["Ga", 0.2303, 0.7837, 0.3064], ["Ga", 0.6831, 0.9754, 0.7833], ["O", 0.2826, 0.8896, 0.5907], ["O", 0.4582, 0.5648, 0.6425], ["N", 0.4127, 0.5218, 0.0731], ["Ta", 0.3709, 0.9573, 0.4813], ["O", 0.5644, 0.3688, 0.6616], ["O", 0.5835, 0.1038, 0.7614], ["O", 0.0343, 0.4365, 0.6041], ["Ta", 0.9478, 0.3115, 0.5626], ["Ga", 0.1101, 0.8624, 0.0553], ["O", 0.8547, 0.7787, 0.8792], ["N", 0.535, 0.6158, 0.8453], ["Ga", 0.2418, 0.6065, 0.7432], ["O", 0.9664, 0.9301, 0.0648], ["Ga", 0.3193, 0.2874, 0.1485], ["O", 0.1247, 0.8134, 0.418], ["Ga", 0.5373, 0.116, 0.6094], ["O", 0.4392, 0.5533, 0.3604], ["O", 0.1233, 0.089, 0.6087], ["Ga", 0.5825, 0.2081, 0.1655], ["O", 0.1799, 0.8922, 0.1991], ["O", 0.5018, 0.7136, 0.1575], ["O", 0.1947, 0.1702, 0.8382], ["O", 0.9325, 0.6588, 0.6826], ["O", 0.9043, 0.8281, 0.3087], ["O", 0.8876, 0.5219, 0.9176], ["Ga", 0.5165, 0.1807, 0.8927], ["O", 0.2366, 0.3043, 0.6567], ["O", 0.0834, 0.2619, 0.4653], ["N", 0.3135, 0.4806, 0.8201], ["O", 0.6655, 0.5506, 0.5074], ["O", 0.0844, 0.3529, 0.8631], ["Ga", 0.2552, 0.3218, 0.8128], ["Ta", 0.7562, 0.1484, 0.4179], ["Ta", 0.2285, 0.1945, 0.5479], ["O", 0.3783, 0.121, 0.5832], ["Ta", 0.2464, 0.1059, 0.9791], ["O", 0.0982, 0.5934, 0.8167], ["N", 0.5358, 0.9777, 0.5188], ["O", 0.0533, 0.3476, 0.2283], ["O", 0.175, 0.6577, 0.6015], ["Ta", 0.8072, 0.6173, 0.5871], ["O", 0.0773, 0.8413, 0.734], ["Ta", 0.4928, 0.7241, 0.7264], ["Ga", 0.2908, 0.4755, 0.9868], ["Ta", 0.4185, 0.3749, 0.3515], ["O", 0.9917, 0.0483, 0.8121], ["O", 0.8657, 0.2354, 0.9186], ["O", 0.2066, 0.9554, 0.9752], ["O", 0.6648, 0.1673, 0.2914], ["Ta", 0.0109, 0.2015, 0.8711], ["Ga", 0.1943, 0.0426, 0.2617], ["O", 0.7296, 0.5981, 0.7317], ["Ta", 0.6515, 0.8652, 0.4687], ["Ga", 0.8318, 0.8836, 0.9942], ["O", 0.9943, 0.9159, 0.5447], ["Ga", 0.5166, 0.6016, 0.4932], ["O", 0.7583, 0.7641, 0.5466], ["O", 0.282, 0.418, 0.2367], ["O", 0.268, 0.0636, 0.4001], ["Ta", 0.7308, 0.5538, 0.8915], ["O", 0.9614, 0.2291, 0.7003], ["N", 0.6809, 0.6243, 0.0342], ["O", 0.4337, 0.3017, 0.8292], ["Ta", 0.9559, 0.0379, 0.6514], ["Ga", 0.1382, 0.8213, 0.5836], ["O", 0.6606, 0.1998, 0.5368], ["O", 0.7529, 0.0015, 0.9232], ["Ga", 0.3926, 0.6044, 0.2087], ["O", 0.2587, 0.1355, 0.1517], ["O", 0.6187, 0.8059, 0.33], ["O", 0.3635, 0.8492, 0.3633], ["Ga", 0.0423, 0.4903, 0.9269], ["Ga", 0.6592, 0.3868, 0.5409], ["Ta", 0.4956, 0.4512, 0.7782], ["Ga", 0.5193, 0.6146, 0.0076], ["Ga", 0.0751, 0.5636, 0.5221], ["Ga", 0.7616, 0.1472, 0.9996], ["O", 0.2785, 0.3062, 0.0004], ["O", 0.8041, 0.9858, 0.683], ["O", 0.8668, 0.276, 0.3885], ["O", 0.1384, 0.5118, 0.3911], ["Ga", 0.012, 0.2326, 0.3248], ["O", 0.8309, 0.13, 0.1374], ["N", 0.457, 0.2777, 0.2255], ["Ta", 0.6694, 0.7223, 0.177], ["N", 0.0339, 0.0704, 0.2887], ["N", 0.6148, 0.1985, 0.0158], ["O", 0.8958, 0.1331, 0.5291], ["O", 0.1434, 0.502, 0.0495], ["Ga", 0.9068, 0.6743, 0.3156], ["O", 0.8127, 0.4086, 0.5775], ["O", 0.0035, 0.6004, 0.219], ["O", 0.9284, 0.6093, 0.4642], ["O", 0.5279, 0.7499, 0.5521], ["Ta", 0.1223, 0.4949, 0.2337], ["O", 0.7372, 0.8481, 0.113], ["O", 0.3393, 0.7354, 0.7621], ["Ta", 0.0009, 0.7334, 0.8199], ["O", 0.7619, 0.6331, 0.2692], ["O", 0.3985, 0.0898, 0.9436], ["O", 0.6389, 0.423, 0.8754], ["O", 0.0725, 0.7432, 0.9681], ["O", 0.0651, 0.1471, 0.0214], ["O", 0.5828, 0.8528, 0.7665]]}, "structure_after_r2scan": {"lattice_angstrom": [[11.605, -0.295, -0.104], [-0.295, 11.68, -0.004], [-0.104, -0.004, 11.652]], "sites_fractional": [["O", 0.3151, 0.2921, 0.4315], ["O", 0.2439, 0.6499, 0.2331], ["O", 0.7562, 0.9894, 0.4155], ["O", 0.5581, 0.3628, 0.4239], ["Ga", 0.9995, 0.9156, 0.3832], ["Ga", 0.9695, 0.0672, 0.1342], ["Ga", 0.2268, 0.7824, 0.3096], ["Ga", 0.6837, 0.9832, 0.7807], ["O", 0.2807, 0.8917, 0.5954], ["O", 0.4622, 0.5626, 0.6442], ["N", 0.4125, 0.5236, 0.0757], ["Ta", 0.3697, 0.9585, 0.485], ["O", 0.5682, 0.3684, 0.6638], ["O", 0.5862, 0.1091, 0.7625], ["O", 0.0437, 0.4347, 0.6053], ["Ta", 0.9501, 0.311, 0.5615], ["Ga", 0.1048, 0.8608, 0.059], ["O", 0.8416, 0.7631, 0.88], ["N", 0.5374, 0.6212, 0.8495], ["Ga", 0.243, 0.6036, 0.743], ["O", 0.9633, 0.9273, 0.061], ["Ga", 0.3146, 0.2927, 0.1463], ["O", 0.1218, 0.8103, 0.4209], ["Ga", 0.541, 0.1182, 0.6092], ["O", 0.4423, 0.5527, 0.3618], ["O", 0.1211, 0.0889, 0.6068], ["Ga", 0.5786, 0.216, 0.1617], ["O", 0.1778, 0.8906, 0.2022], ["O", 0.5052, 0.7156, 0.1606], ["O", 0.1893, 0.1716, 0.8364], ["O", 0.933, 0.6451, 0.6862], ["O", 0.9075, 0.8201, 0.3016], ["O", 0.893, 0.54, 0.9112], ["Ga", 0.5183, 0.1836, 0.8903], ["O", 0.2472, 0.3029, 0.6557], ["O", 0.0866, 0.2614, 0.4669], ["N", 0.316, 0.481, 0.8205], ["O", 0.6674, 0.5464, 0.5056], ["O", 0.0794, 0.3536, 0.8618], ["Ga", 0.259, 0.3214, 0.813], ["Ta", 0.7545, 0.1508, 0.4115], ["Ta", 0.2316, 0.1941, 0.5463], ["O", 0.3815, 0.1222, 0.5819], ["Ta", 0.2421, 0.1066, 0.9773], ["O", 0.1046, 0.5951, 0.823], ["N", 0.5382, 0.9786, 0.5219], ["O", 0.0544, 0.3411, 0.2264], ["O", 0.1748, 0.6585, 0.6027], ["Ta", 0.8048, 0.6218, 0.5845], ["O", 0.0754, 0.8298, 0.7403], ["Ta", 0.4962, 0.7243, 0.7271], ["Ga", 0.2894, 0.4778, 0.9852], ["Ta", 0.4207, 0.3762, 0.3487], ["O", 0.9845, 0.0456, 0.8056], ["O", 0.8636, 0.2304, 0.919], ["O", 0.2014, 0.9543, 0.9761], ["O", 0.6588, 0.1714, 0.2879], ["Ta", 0.0066, 0.1997, 0.8697], ["Ga", 0.1944, 0.0421, 0.262], ["O", 0.7192, 0.6114, 0.7241], ["Ta", 0.6543, 0.8684, 0.4751], ["Ga", 0.8263, 0.8766, 0.9893], ["O", 0.9912, 0.9113, 0.5462], ["Ga", 0.5208, 0.5994, 0.4964], ["O", 0.7674, 0.7687, 0.5421], ["O", 0.2809, 0.4196, 0.2373], ["O", 0.2681, 0.0609, 0.4017], ["Ta", 0.7357, 0.5797, 0.8911], ["O", 0.9603, 0.2263, 0.6981], ["N", 0.6847, 0.6344, 0.0378], ["O", 0.4371, 0.3058, 0.833], ["Ta", 0.9529, 0.0376, 0.6448], ["Ga", 0.1347, 0.8187, 0.5889], ["O", 0.6655, 0.2018, 0.5342], ["O", 0.7546, 0.9995, 0.9226], ["Ga", 0.3911, 0.6052, 0.2107], ["O", 0.2566, 0.1363, 0.1502], ["O", 0.6203, 0.8056, 0.3371], ["O", 0.3624, 0.8498, 0.368], ["Ga", 0.0409, 0.4883, 0.9273], ["Ga", 0.6623, 0.3813, 0.5423], ["Ta", 0.5036, 0.4534, 0.7787], ["Ga", 0.5215, 0.6185, 0.0104], ["Ga", 0.0739, 0.5632, 0.5195], ["Ga", 0.7611, 0.1425, 0.0066], ["O", 0.2739, 0.3072, 0.9977], ["O", 0.7936, 0.9853, 0.6701], ["O", 0.8712, 0.2769, 0.385], ["O", 0.1372, 0.5102, 0.3911], ["Ga", 0.0143, 0.2272, 0.3261], ["O", 0.8342, 0.1285, 0.1441], ["N", 0.4567, 0.2857, 0.2186], ["Ta", 0.6712, 0.7288, 0.1844], ["N", 0.0348, 0.0662, 0.2897], ["N", 0.6175, 0.1977, 0.0156], ["O", 0.8963, 0.1329, 0.5229], ["O", 0.1437, 0.5003, 0.0508], ["Ga", 0.9067, 0.6663, 0.3133], ["O", 0.8177, 0.4055, 0.5751], ["O", 0.9988, 0.5891, 0.2192], ["O", 0.9292, 0.6102, 0.4647], ["O", 0.5349, 0.748, 0.5538], ["Ta", 0.121, 0.4922, 0.2332], ["O", 0.7372, 0.8558, 0.1155], ["O", 0.3436, 0.7337, 0.7608], ["Ta", 0.9971, 0.7212, 0.826], ["O", 0.7556, 0.6303, 0.273], ["O", 0.394, 0.0963, 0.942], ["O", 0.6463, 0.44, 0.875], ["O", 0.0603, 0.7378, 0.9778], ["O", 0.0623, 0.1434, 0.0185], ["O", 0.5821, 0.8581, 0.7677]]}, "run_times": ["r²SCAN and HSE06 on the channel's crystal in our DFT code (8 atoms): 8 s on 16 vCPUs (Intel Xeon).", "melt, quench and vibrations of the glass with PET-MAD, 6 runs (112 atoms): 1,549 to 3,136 s each on 4 vCPUs (AMD EPYC).", "r²SCAN relaxation of the glass in our DFT code, 6 runs (112 atoms): 292 to 611 s each on 16 vCPUs (Intel Xeon).", "levels of the glass in our DFT code, once with HSE06 and twice with dielectric-dependent PBE0, 6 runs (112 atoms): 520 to 586 s each on 16 vCPUs (Intel Xeon).", "melt and quench of the insulator on the channel with PET-MAD, 10 runs (286 atoms): 770 to 1,953 s each on 16 vCPUs (AMD EPYC, Intel Xeon).", "r²SCAN relaxation of the stack in our DFT code, 10 runs (382 atoms): 213 to 625 s each on 16 vCPUs (Intel Xeon)."]}